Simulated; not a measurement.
{"formula": "LiScPu2S4", "space_group": "P2/m", "property": "band gap", "method": {"name": "HSE06, without phonons or spin–orbit coupling", "program": "dft", "known_error": "In our tests HSE06 left no gap in two magnets that are measured to have one of about 1 eV or more."}, "notes": ["The calculation keeps the crystal's symmetry, so it could miss a gap that needs orbitals or charges to order, or atoms to pair.", "The remaining notes are on the crystal's structure and ground state.", "A partly filled 5f shell has several states in r²SCAN, and a calculation can end in one that is up to 0.1 eV per atom above the lowest, with another gap and another ranking of the magnetic orders. In our tests, r²SCAN's volumes for metals with moments on plutonium ran from 6% too small to 10% too large.", "The ground state's moments on plutonium are the spins alone, without the orbital moments that spin–orbit coupling brings. The real moments on plutonium, and their order, may be quite different, and in many such metals they vanish.", "DFT can miss strong correlation in the 5f bands of plutonium, so the real states at the Fermi level may be quite different.", "r²SCAN can give a metal moments that are too large, or that the real one lacks, and can choose the wrong order."], "caution": "Some of these results are doubtful; see the notes after them.", "structure": {"cell": {"a": 6.72, "b": 3.836, "c": 6.649, "beta": 108.99}, "sites": [["Li", "1a", 0, 0, 0], ["Sc", "1f", 0, 0.5, 0.5], ["Pu", "1e", 0.5, 0.5, 0], ["Pu", "1g", 0.5, 0, 0.5], ["S", "2m", 0.2269, 0, 0.7396], ["S", "2n", 0.2289, 0.5, 0.2484]], "relaxed_in": "r²SCAN", "starting_structure": "a calculated one from the Alexandria database"}, "values": {"band_gap_eV": 0.0}, "ground_state": {"method": "r²SCAN", "program": "dft", "energy_above_hull_meV_per_atom": 45, "band_gap_eV": 0.0, "band_gap_with_spin_orbit_eV": 0.0, "magnetic_order": "antiferromagnetic"}, "notes_on_the_results": {"notes": ["HSE06's state is the lower of two that were found with the d or f orbitals filled differently, by 2 meV per atom.", "The remaining notes are on the crystal's structure and ground state.", "Spin–orbit coupling takes the ground state's density of states at the Fermi level from 0.29 to 0.44 per eV per atom."]}, "run_times": {"this_property": ["HSE06 single point with band energies (16 atoms, 48 k-points, bands at 3 k-points, spin-polarised): 1.8 h on 16 vCPUs (Intel Xeon).", "HSE06 single point with band energies (16 atoms, 48 k-points, bands at 3 k-points, spin-polarised): 20 min on 32 vCPUs (Intel Xeon).", "PBEsol+U single point, with its SCF unconverged (16 atoms, 8 k-points, spin-polarised): 33 s on 4 vCPUs (Intel Xeon).", "PBEsol+U single point, 3 runs (16 atoms, 8 k-points, spin-polarised): 12 s to 1.8 min each on 4 vCPUs (Intel Xeon), summing to 2.3 min.", "PBEsol+U search for the lowest filling of the orbitals (16 atoms, 8 k-points, spin-polarised, light settings): 85 s on 4 vCPUs (Intel Xeon).", "HSE06 single point with band energies, with its SCF unconverged, 4 runs (16 atoms, 48 k-points, bands at 3 k-points, spin-polarised): 2.7 to 6.6 min each on 32 vCPUs (Intel Xeon), summing to 17 min.", "Together these used 48 vCPU-hours."]}}